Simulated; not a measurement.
{"fragment": "Ru(CO)4", "formula": "RuC4O4", "covered_by": "H*, 10 in the cell, or 10.3 a nm²", "face": "CsCl-type RuSi(110)", "about": "Part of a network of reactions for the thermal atomic layer deposition of RuSi on itself. The slab was cut from the crystal at rev-vdW-DF2's lattice (a = 2.931 Å), and is 6.3 Å thick, with its lowest 50% of atoms held and Ru and Si outermost. In rev-vdW-DF2 it had the lowest surface energy of 8 endings of 5 low-index faces that aren't polar, each in its smallest cell, at chemical potentials midway between those of the film's equilibria with its two neighbouring solids. In rev-vdW-DF2's tests of this slab with Cl, CO and an adatom, a finer k-mesh than the energies' moved an energy of adsorption by up to 0.03 eV (1.5%), a wider cell (where the site was the same) by 0.02 eV (1.1%), and more held layers by 0.04 eV (2.2%), where the percentages are of those energies' mean size. The film is taken to be this form of the crystal, though it may grow in another, or be amorphous.", "method": "Plane-wave PAW DFT in our DFT code. rev-vdW-DF2 made the structures and vibrations, from starts that learned potentials proposed, and r²SCAN+rVV10, optB88-vdW and RPBE are single points on those structures. optB88-vdW is close kin to rev-vdW-DF2, so their agreement shows little. RPBE has no dispersion, so it binds large fragments too weakly, to the slab and to each other. A star marks what is adsorbed. Energies are electronic, with no zero-point energy unless they say so. PET-MAD ran with D3 dispersion. The slab is Ru32Si32, with its lowest 32 atoms held, in a cell of 0.97 nm² by 22.5 Å, with a dipole correction. Its k-mesh is 2×2 shifted for structures and 3×3 for energies, which are extrapolated from a Gaussian smearing of 0.2 eV. Each energy had a search for lower electronic states. rev-vdW-DF2's also tested for a magnet, and the other methods have spin only where it found one. In a bond or a structure the slab's atoms are marked (s) and the layer's (l), and z is from the slab's highest atom under the layer alone. Atoms count as bonded within 1.22 times the sum of their covalent radii plus 0.1 Å, and hollows of different stacking aren't told apart. Wavenumbers are with the slab held still, so by the reduced mass the stretch of a bond to one of its atoms is too low, by up to about half where that atom is much the lighter. The layer is held still too, so the stretch of a heavy atom's bond to one of its light atoms can be several times too low. The layer's copies are spectators, and whatever the equation names is added to them. Every structure has that same count, which stay whole on the slab but are arranged anew, and its energy is taken against the layer alone, as its own search arranged it, which needn't be the lowest way. What is added can squeeze the spectators into the rest of a small cell, which can cost more than on a wide face at this coverage. Only a metal atom that is added, bare or in a complex, may bond to spectators, and not if one of its ligands is their like. Any other bond to one counts as another species, and so as another step. Whether such a layer would form, or last at a process's temperature, isn't tested here.", "the_layer_alone_in_rev-vdW-DF2": {"copies_by_their_bonds": {"H to 1 Ru": 10}}, "known_errors": ["Against 9 binding energies of H, O and small molecules on Ru, Rh and Ir, derived from measurements, the mean absolute error was 0.33 eV (29% of the mean size) in rev-vdW-DF2, 0.49 (43%) in r²SCAN+rVV10, 0.33 (29%) in optB88-vdW and 0.29 (25%) in RPBE. In rev-vdW-DF2, all of them were too strong. RPBE's error is mostly that of NH₃ and two alkanes, which it binds too weakly or not at all. In rev-vdW-DF2, 7 differences between them of over 0.2 eV (0.61 on average) were 25% off, and 100% had the right sign. So rev-vdW-DF2 missed our pass mark (0.2 eV and 25%, with differences under 50% off and 85% right in sign). Trends between faces are barely tested. No measured case had a halogen, a precursor or a large ligand, or was on Mo or a compound.", "In all 26 whole reactions that were checked against tabulated enthalpies (of metal halides, carbonyls and RuO₄), all four methods put the way from the gaseous precursor to the film too far uphill, by a mean 1.6 to 1.9 eV a molecule (47% to 57% of the mean size). Their spread doesn't show this error, and how it's shared among the steps is unknown.", "That check is of clean faces. Among spectators only two values were checked, water's binding among O on Ru and CO's barrier to burning among O on Rh (with 0.44 of a layer, against the measured 0.5), and the mean absolute error was 0.18 eV (20% of the mean size) in rev-vdW-DF2, 0.33 (37%) in r²SCAN+rVV10, 0.18 (21%) in optB88-vdW and 0.27 (30%) in RPBE. These are too few for a pass.", "A lower arrangement may exist. A fragment that is no step's reactant has seldom had such a start.", "Of 161 random states and tops on covered faces, a search twice as long from another seed found one lower by over 0.1 eV for 29 (18%), by 1.12 eV at most, and only a higher one for 25. It found one for 1 of the 2 that had none.", "In 14 random cases with no spin in the narrower cells, VASP's r²SCAN+rVV10 gave the saddles' heights over their two ends within 0.008 eV of this program's on average (1.0% of their mean size), and 0.04 eV at worst."], "search": "The learned potential PET-MAD relaxed 56 starts, and then 48 changes to the lowest. The starts brought the free molecule down onto the layer or into a hole in it, or took its poses from the clean face, so a lower form may lie behind a barrier. Some were set aside, as it broke up (12 starts); two spectators came within bonding distance (2 starts). Another learned potential relaxed the lowest again. DFT relaxed 4 of the proposed structures.", "reaction": "Ru(CO)4(g) → Ru(CO)4*", "its_energy_eV": {"covered": {"rev-vdW-DF2": -2.98, "r²SCAN+rVV10": -3.45, "optB88-vdW": -2.8, "RPBE": -1.32, "range": "2.13 eV, 81% of their mean size (0.65 eV without RPBE)", "signs": "agree"}, "clean": {"rev-vdW-DF2": -3.34, "r²SCAN+rVV10": -3.69, "optB88-vdW": -3.24, "RPBE": -1.85}}, "rise_from_the_clean_face_eV": {"rev-vdW-DF2": 0.36, "r²SCAN+rVV10": 0.24, "optB88-vdW": 0.44, "RPBE": 0.53, "range": "0.29 eV, 74% of their mean size (0.20 eV without RPBE)", "signs": "agree"}, "entrance": "PET-MAD pressed the molecule through the layer onto the slab and lifted it off in several ways, and DFT relaxed only the highest point of the lowest one or two, with the height of its centre held and springs that keep its bonds from stretching far, which can raise it. A point whose layer then moved by over 0.8 Å is passed over, so the easiest way in may be lower. It lay 3.6 Å from the slab, and at -0.50 eV against the free molecule in rev-vdW-DF2. So no clear barrier over the gas was seen, but the potential may hide one further in. The layer moved by up to 0.5 Å in that relaxation, so a point further in may lie higher.", "in_rev-vdW-DF2": {"bonded": "Ru to 2 Ru and 2 Si; C to 1 Ru (×2)", "bonded_on_the_clean_face": "Ru to 2 Ru and 2 Si; C to 1 Ru (×2)", "bonds_to_the_slab_Å": {"Ru1–Si(s)": [2.41, 2.48], "Ru1–Ru(s)": [2.9, 2.9], "C4–Ru(s)": [2.1], "C6–Ru(s)": [2.1]}, "own_bonds_Å": {"Ru1–C2": 1.95, "C2–O3": 1.15, "Ru1–C4": 2.12, "C4–O5": 1.17, "Ru1–C6": 2.12, "C6–O7": 1.17, "Ru1–C8": 1.95, "C8–O9": 1.15}, "bader_charge_e": -0.52, "bader_charges_e": {"Ru1": 0.36, "C2": 0.95, "O3": -1.1, "C4": 0.8, "O5": -1.09, "C6": 0.8, "O7": -1.09, "C8": 0.95, "O9": -1.1}, "work_function_eV": {"the_layer_alone": 5.34, "with_it": 5.58}, "wavenumbers_cm-1": "54 56 61 73 80 86 115 135 168 196 206 278 348 355 392 393 400 411 426 474 475 510 527 1821 1846 1988 2025", "to_the_nearest_spectators_Å": ["C2–H(l) 2.65", "C2–H(l) 2.66", "O7–H(l) 2.87"], "structure_Å": "Ru1 0.00 0.00 1.89; C2 0.89 1.25 3.10; O3 1.40 1.96 3.84; C4 1.75 -1.20 2.03; O5 2.41 -1.64 2.89; C6 -1.70 1.26 2.03; O7 -2.34 1.74 2.89; C8 -0.87 -1.21 3.14; O9 -1.38 -1.93 3.88; Si(s) 0.88 1.25 -0.06; Si(s) -1.00 -1.42 0.22; Ru(s) 1.78 -1.19 -0.07; Ru(s) -1.71 1.29 -0.07; H(l) 2.71 1.83 1.26; H(l) 0.82 3.16 1.25; H(l) -4.30 3.09 1.28"}, "doubts": ["Some of these results are doubtful; see the notes after them."], "notes_on_the_results": {"doubts": ["On PET-MAD 12 of 56 starts of Ru(CO)4* broke up, so it may split where it reaches the slab, as most of those starts put it in a ready hole in the layer. Its state is only the lowest that stayed whole.", "On PET-MAD 27 of 112 starts of Ru(CO)4* on the clean face broke up, so it may split as it lands. Its state is only the lowest that stayed whole."]}, "run_times": ["a search for a fragment's layers with the learned potential PET-MAD (87 atoms): 1,477 s on 16 vCPUs (AMD EPYC).", "anneals by molecular dynamics, and relaxations with a learned potential, and not DFT (74 atoms): 25 s on one shared H100.", "relaxations with a learned potential, and not DFT, 2 runs (74 to 83 atoms): 1 to 2 s each on one shared H100.", "rev-vdW-DF2 relaxation of a slab in our DFT code, 9 runs (74 to 83 atoms): 36 to 159 s each on 16 vCPUs (AMD EPYC, Intel Xeon).", "rev-vdW-DF2 single point on a slab in our DFT code, with a search for lower electronic states, 6 runs (74 to 83 atoms): 20 to 430 s each on 16 vCPUs (AMD EPYC).", "a search for a fragment's poses with the learned potential PET-MAD (73 atoms): 1,102 s on 16 vCPUs (AMD EPYC).", "a search for a fragment's poses among spectators with the learned potential PET-MAD, 2 runs (83 atoms): 814 to 843 s each on 16 vCPUs (AMD EPYC).", "r²SCAN+rVV10 single point on a slab in our DFT code, with a search for lower electronic states, 4 runs (74 to 83 atoms): 90 to 180 s each on 16 vCPUs (AMD EPYC).", "optB88-vdW single point on a slab in our DFT code, with a search for lower electronic states, 4 runs (74 to 83 atoms): 44 to 59 s each on 16 vCPUs (AMD EPYC).", "RPBE single point on a slab in our DFT code, with a search for lower electronic states, 4 runs (74 to 83 atoms): 21 to 54 s each on 16 vCPUs (AMD EPYC).", "rev-vdW-DF2 force constants of an adsorbate by finite differences in our DFT code, 2 runs (83 atoms): 312 to 330 s each on 16 vCPUs (AMD EPYC).", "rev-vdW-DF2 relaxation with a molecule's height held in our DFT code, with the learned potential PET-MAD choosing the steps, 2 runs (83 atoms): 298 to 427 s each on 16 vCPUs (AMD EPYC)."]}